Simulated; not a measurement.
{"material": "amorphous Al₆₁Ti₃₉ oxide", "nominal_atomic_percent": {"Al": 22.63, "O": 62.89, "Ti": 14.47}, "how_its_cells_were_made": "The learned potential PET-MAD-S 1.6 cooled 6 melts of about 97 atoms (starting temperature 3000 to 3500 K) at 65 to 78 K/ps, with its pressure corrected to DFT's, to 45% of their starting temperature, and then to 300 K in a few ps. VASP, in r²SCAN+rVV10 without spin, then relaxed each glass's atoms and volume at 0 K. Springs kept the hot anions from pairing. So fast a quench leaves more disorder than a real glass has, and the composition may really crystallise or unmix.", "cell": "Number 6 of 6. One cell's values scatter about the glass's.", "atoms_in_the_cell": {"Al": 22, "O": 61, "Ti": 14}, "structure": {"method": "A learned potential's quench, last relaxed in r²SCAN+rVV10 by our DFT code.", "cubic_cell_side_angstrom": 10.091, "positions_angstrom": {"Al": [[8.01, 5.65, 6.56], [9.04, 5.17, 9.27], [2.62, 0.42, 8.74], [3.69, 2.81, 7.32], [1.09, 1.6, 6.14], [8.12, 8.06, 2.66], [2.65, 5.67, 3.94], [1.41, 8.02, 2.78], [2.97, 0.23, 3.8], [10.06, 9.34, 0.38], [5.87, 2.31, 6.0], [7.55, 3.27, 3.68], [9.96, 7.34, 5.16], [2.05, 3.14, 2.5], [9.49, 5.66, 2.33], [6.93, 1.66, 1.26], [4.85, 3.05, 3.14], [4.15, 2.59, 0.31], [6.5, 5.42, 1.5], [4.71, 9.71, 0.78], [0.98, 6.82, 9.91], [9.08, 7.98, 7.76]], "O": [[5.05, 4.55, 0.49], [1.97, 4.72, 5.27], [5.11, 6.55, 1.87], [6.06, 2.4, 4.31], [4.08, 9.36, 2.42], [5.2, 5.7, 8.22], [4.93, 3.86, 6.34], [1.14, 8.13, 1.07], [5.49, 0.05, 8.2], [1.63, 7.42, 4.59], [6.45, 0.04, 0.62], [0.49, 3.37, 6.58], [6.52, 8.29, 3.36], [3.07, 9.08, 7.79], [4.4, 1.41, 6.34], [9.05, 9.41, 1.94], [4.23, 6.4, 4.59], [8.4, 3.25, 5.33], [1.39, 9.81, 3.05], [2.75, 4.17, 7.93], [1.11, 4.74, 3.03], [3.88, 9.04, 4.87], [6.42, 9.95, 5.49], [8.26, 6.46, 8.08], [7.43, 4.9, 0.01], [3.59, 4.37, 2.99], [7.21, 1.66, 7.05], [0.56, 8.12, 6.75], [7.55, 4.19, 7.57], [6.97, 2.37, 9.69], [8.9, 4.37, 3.33], [2.72, 3.52, 0.85], [5.24, 2.12, 1.65], [8.06, 9.43, 7.94], [0.62, 2.17, 1.74], [5.16, 7.76, 6.93], [8.46, 8.08, 5.88], [0.66, 2.21, 4.33], [1.15, 0.4, 9.68], [8.93, 0.83, 10.08], [6.65, 5.84, 5.53], [9.71, 7.29, 3.33], [2.74, 6.78, 2.5], [9.04, 0.11, 4.47], [9.61, 1.08, 6.83], [4.74, 2.84, 8.75], [3.23, 1.95, 3.36], [9.88, 8.1, 9.28], [7.88, 6.49, 1.93], [6.34, 4.2, 2.76], [10.02, 5.62, 0.67], [2.86, 6.67, 6.97], [2.77, 6.35, 9.86], [8.09, 1.89, 2.57], [9.59, 5.68, 5.71], [9.54, 3.34, 8.99], [4.62, 8.26, 9.85], [1.91, 0.15, 5.49], [3.68, 0.85, 10.09], [2.24, 1.71, 7.61], [0.53, 5.77, 8.44]], "Ti": [[3.57, 5.47, 1.21], [2.23, 8.48, 6.14], [4.83, 7.8, 3.29], [4.97, 9.59, 6.46], [0.18, 2.0, 10.04], [6.14, 4.16, 8.94], [1.65, 5.17, 7.12], [7.0, 0.59, 8.89], [5.04, 5.83, 6.18], [4.1, 7.28, 8.51], [8.14, 9.97, 6.08], [9.78, 0.82, 3.04], [8.83, 2.8, 7.12], [0.16, 4.02, 4.67]]}}, "density": {"method": "The volume that VASP's r²SCAN+rVV10 gave after the learned potential's quench.", "known_error": "It was 4% from the measured density (root mean square) in 45 oxide glasses and dense films.", "g_per_cm3": 3.62}, "thermal_conductivity": {"method": "Calculated by the harmonic theory of Allen and Feldman, in r²SCAN+rVV10 without spin, by our plane-wave PAW DFT code. That relaxed the cell's atoms again at its volume, to 0.003 eV/Å, and found its force constants by perturbation theory, at 500 eV and Γ. They were interpolated to 4×4×4 wavevectors, with the long-ranged forces of the Born charges. A mode's diffusivity sums its couplings to the others by the heat flux, and we gave that sum's delta function a Gaussian's standard deviation of 1.5 meV, which is four spacings of the lower half of the modes. The modes have Bose–Einstein statistics, and the structure is frozen at every temperature. Anharmonicity, the long free paths of sound waves, any electrons' heat and a film's interfaces are left out.", "known_error": "It usually reads low, and it failed its check on films. For about 55 bulk oxide glasses at room temperature, it gave a median 0.8 of the measured value, and 0.65 to 1.1 for eight in ten. About a quarter of those were measured as diffusivities, which we multiplied by our own heat capacities. For 19 oxide and nitride films the median was 0.8 too, but that range was 0.5 to 1.6, and it predicted the changes between one laboratory's films no better than assuming none. In–Zn and In–Ga–Zn oxides read 0.45 to 0.75, and no oxide of Hf or Zr could be checked. Other temperatures are nearly unchecked, and the cold values can be much lower still, as Si₃N₄'s was at 100 K.", "at_300_k_w_per_m_k": 1.43, "along_x_y_and_z_at_300_k_w_per_m_k": [1.4, 1.46, 1.42], "by_temperature_w_per_m_k": {"100 K": 0.553, "150 K": 0.87, "200 K": 1.12, "250 K": 1.3, "300 K": 1.43, "400 K": 1.6, "500 K": 1.69, "600 K": 1.75}}, "dielectric_response": {"method": "Perturbation theory in r²SCAN+rVV10 by our DFT code, on a shifted 2×2×2 mesh, with the ions' part from the harmonic modes at Γ. One soft mode can dominate that part in a cell.", "known_error": "These weren't themselves checked against measurements. In 356 oxide cells both constants were a median 2% above those of a method in VASP, whose static constant erred by about 25% against measured oxides. That one was 1.6 to 1.8 times too high for five of nine films with much La or Zr, and only 0.4 to 0.6 of the four highest measured constants, those of Nb₂O₅, SrTa₂O₆, LaLuO₃ and a bismuth borate.", "electronic_dielectric_constant": 4.05, "static_dielectric_constant": 17.5, "mean_born_charges_e": {"Al": 3.05, "O": -2.19, "Ti": 4.72}}, "run_times": ["r²SCAN+rVV10 relaxation, perturbation theory with a field and Allen–Feldman sums in our DFT code (97 atoms): 355 s on 16 vCPUs (AMD EPYC)."]}